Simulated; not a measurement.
{"formula": "Y2Co4AlGe3", "space_group": "P-4m2", "property": "Bader charges", "method": {"name": "r²SCAN, with Bader's analysis of the density", "program": "our DFT code", "known_error": "In our tests on over 100 crystals, our DFT code's and VASP's mean charges of an element differed by 0.01 e in the median, and by about 0.3 e at most, in perchlorates, where our DFT code's match a calculation with all the electrons."}, "notes": ["Sites are numbered by element in the order of the structure's list, and are given only where an element's atoms differ by 0.05 e or more.", "A Bader charge is not an oxidation state: in a salt it's usually smaller, and in an alloy it also counts how the atoms share the space.", "Our own script averages the atoms' charges, and gives any maximum of the density on a bond between two like atoms of a non-metal or metalloid to those atoms.", "Electrons between the atoms, as in an electride, count as an atom's unless the density has a maximum there.", "The remaining notes are on the crystal's structure and ground state.", "r²SCAN puts the magnetic metals Cr, Fe and Co too low in energy beside many of their compounds, so one that has been made can seem unstable, most of all where that element is among its competing phases.", "r²SCAN can give a metal moments that are too large, or that the real one lacks, and can choose the wrong order."], "caution": "The crystal's structure or ground state is in some doubt; see the notes after the results.", "values": {"mean_charges_e": {"Y": 1.73, "Co": -0.77, "Al": 1.55, "Ge": -0.64}, "charges_of_unlike_sites_e": {"Co1": -0.19, "Co2": -0.2, "Co3": -1.35}, "mean_basin_volumes_Å3": {"Y": 14.8, "Co": 16.2, "Al": 8.1, "Ge": 18.4}}, "structure": {"cell": {"a": 3.969, "c": 10.007}, "sites": [["Y", "2g", 0, 0.5, 0.2516], ["Co", "1a", 0, 0, 0], ["Co", "1b", 0.5, 0.5, 0], ["Co", "2g", 0, 0.5, 0.6342], ["Al", "1c", 0.5, 0.5, 0.5], ["Ge", "1d", 0, 0, 0.5], ["Ge", "2g", 0, 0.5, 0.8687]], "relaxed_in": "r²SCAN", "starting_structure": "a guess, made by putting other elements into a known structure and scaling its cell"}, "ground_state": {"method": "r²SCAN", "program": "our DFT code", "energy_above_hull_meV_per_atom": 106, "magnetic_order": "antiferromagnetic", "kind_of_order_is_decided_in_this_method": false}, "notes_on_the_results": {"notes": ["The remaining notes are on the crystal's structure and ground state.", "The magnetic order is undecided, since the lowest states are too close to rank with confidence.", "In its magnetic order, a distortion strains the crystal by up to 0.5% and shifts atoms by up to 0.01 Å, which is averaged out in the structure that is given."]}, "run_times": {"this_property": ["Our DFT code, r²SCAN single point with Bader charges, with its SCF unconverged (20 atoms, 294 k-points, spin-polarised): 24 min on 16 vCPUs (Intel Xeon).", "Our DFT code, r²SCAN single point with Bader charges (20 atoms, 294 k-points, spin-polarised): 20 min on 32 vCPUs (Intel Xeon).", "Together these used 17 vCPU-hours."]}}